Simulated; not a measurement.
{"formula": "RbCr3O5", "space_group": "C2/m", "property": "a calculation that gave no result", "of": {"calculation": "magnetocrystalline anisotropy", "settings": {"functional": "r2SCAN", "self-consistent": false}}, "method": {"name": "magnetocrystalline anisotropy, for the crystal as relaxed in r²SCAN+U (U = 1 eV on Cr)", "program": "dft"}, "notes": ["The remaining notes are on the crystal's structure and ground state.", "In our tests on oxides, the gap in r²SCAN with a U missed measured ones by 0.5 eV on average, and was about as often too wide as too narrow.", "r²SCAN+U can choose the wrong magnetic order, or give one to a crystal that really has none."], "caution": "The crystal's structure or ground state is in some doubt; see the notes after the results.", "structure": {"cell": {"a": 16.671, "b": 2.997, "c": 10.117, "beta": 123.45}, "sites": [["Rb", "4i", 0.2457, 0, 0.3273], ["Cr", "2a", 0, 0, 0], ["Cr", "2c", 0, 0, 0.5], ["Cr", "4i", 0.3376, 0, 0.1092], ["Cr", "4i", 0.4778, 0, 0.7259], ["O", "4i", 0.0708, 0, 0.8856], ["O", "4i", 0.0888, 0, 0.4185], ["O", "4i", 0.2352, 0, 0.8847], ["O", "4i", 0.4237, 0, 0.8523], ["O", "4i", 0.433, 0, 0.3479]], "relaxed_in": "r²SCAN+U (U = 1 eV on Cr)", "starting_structure": "a guess, made by putting other elements into another crystal's structure, and relaxing or resizing it with learned potentials"}, "ground_state": {"method": "r²SCAN+U", "program": "dft", "energy_above_hull_meV_per_atom": 0, "magnetic_order": "ferrimagnetic"}, "notes_on_the_results": {"notes": ["The anisotropy is not settled, since the spins' response to spin–orbit coupling comes out unstable. An unstable response may be the method's fault, or the calculated collinear order may be no minimum.", "The remaining notes are on the crystal's structure and ground state.", "The lowest calculated mixture of competing phases rests on the fitted energy of Cr, with which that metal's compounds are usually off by 0.1 eV for each of its atoms, and seldom by over 0.3. Alloys and other metal-rich compounds of Cr are left out in r²SCAN+U, and one of them might lower the mixture."]}, "run_times": {"this_calculation": ["r²SCAN single point with force-theorem magnetic anisotropy, stopped by an error, 3 runs (18 atoms, 48 k-points, spin-polarised): 49 to 65 s each on 16 vCPUs (Intel Xeon), summing to 3.0 min."]}}